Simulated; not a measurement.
{"formula": "Rb2TlMn2F7", "space_group": "I4/mmm", "property": "electric field gradients and quadrupole couplings", "method": {"name": "r²SCAN+U (U = 1.7 eV on Mn)", "program": "dft", "known_error": "In our tests on 74 crystals, none a known magnet or with a U, 83 quadrupole couplings lay typically 10% from the measured ones, but small ones can be far off, and in four salts with nearly degenerate d orbitals Fe's Mössbauer splittings were mostly 1.6 to 3 times too large."}, "notes": ["The gradients are for atoms at rest. Vzz is the tensor's principal value of largest size. A coupling is the size of eQVzz/h, for the isotope's tabulated quadrupole moment Q (Stone, IAEA, INDC(NDS)-0833, 2021). A site's number counts its element's sites in the structure's order.", "Spin–orbit coupling is left out, which can move the gradients at and beside Tl. In our tests it moved some heavy elements' by next to nothing, and Bi's in Bi₂Se₃ by over half.", "We haven't compared a gradient at Tl with measurement, so the known error doesn't cover it.", "The gradients are those of the magnetic state, whose order, uneven filling of the orbitals or slight distortion can give a site a gradient or an asymmetry that the structure's symmetry forbids. Where it makes a site's atoms differ, the largest is given. An NQR line leaves out the hyperfine field of that order, which would split it.", "The remaining notes are on the crystal's structure and ground state.", "In our tests on five chlorides and bromides, the gap in r²SCAN with a U was up to 1.5 eV too narrow. We have tested no fluoride, whose gap may be several eV too narrow.", "With spin–orbit coupling a gap in r²SCAN+U is usually too narrow, so it needn't be nearer the real one than the gap without.", "r²SCAN+U can choose the wrong magnetic order, or give one to a crystal that really has none."], "structure": {"cell": {"a": 4.238, "c": 22.319}, "sites": [["Rb", "4e", 0, 0, 0.1855], ["Tl", "2a", 0, 0, 0], ["Mn", "4e", 0, 0, 0.4045], ["F", "2b", 0, 0, 0.5], ["F", "4e", 0, 0, 0.3103], ["F", "8g", 0, 0.5, 0.0953]], "relaxed_in": "r²SCAN+U (U = 1.7 eV on Mn)", "starting_structure": "a calculated one from the Alexandria database"}, "values": {"sites": {"Rb": {"Vzz_1e21_V_per_m2": -1.7, "asymmetry": 0.0, "isotope": "87Rb", "quadrupole_coupling_size_MHz": 5.48, "highest_NQR_line_MHz": 2.74}, "Tl": {"Vzz_1e21_V_per_m2": 0.67, "asymmetry": 0.0}, "Mn": {"Vzz_1e21_V_per_m2": -0.79, "asymmetry": 0.0, "Vzz_axis": "along c (towards a neighbouring F)", "isotope": "55Mn", "quadrupole_coupling_size_MHz": 6.29, "highest_NQR_line_MHz": 1.89}, "F1": {"Vzz_1e21_V_per_m2": 5.63, "asymmetry": 0.0}, "F2": {"Vzz_1e21_V_per_m2": 3.12, "asymmetry": 0.0}, "F3": {"Vzz_1e21_V_per_m2": 5.84, "asymmetry": 0.04}}}, "ground_state": {"method": "r²SCAN+U", "program": "dft", "energy_above_hull_meV_per_atom": 22, "magnetic_order": "antiferromagnetic"}, "notes_on_the_results": {"notes": ["By Löwdin's projections, Mn's d orbitals hold 5.21 electrons, and dxy + dx²−y² − (dxz + dyz)/2 − dz² is 0.00, with z along the axis of Vzz. These counts move charge from anions to cations, so they compare only between sites with like neighbours, and to about 0.03 electron. A positive imbalance makes Vzz more positive, but uneven p orbitals, which aren't counted, often outweigh it."]}, "run_times": {"this_property": ["r²SCAN+U single point with electric field gradients (24 atoms, 100 k-points, spin-polarised): 52 s on 16 vCPUs (Intel Xeon).", "r²SCAN+U single point (24 atoms, 100 k-points, spin-polarised): 46 s on 16 vCPUs (Intel Xeon).", "Together these used 26 vCPU-minutes."]}}